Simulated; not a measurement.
{"formula": "PbSnTe2", "space_group": "R3m", "property": "point defect", "of": {"defect": "Te vacancy", "site": ["Te", "3a", 0, 0, 0.7713]}, "method": {"name": "HSE06 supercell at one k-point, with the atoms held where r²SCAN+rVV10 left them after a search in PBEsol, and corrected for its size", "program": "VASP 6.6.1, with our DFT code for the band gap and the permittivities, and pydefect 0.10.1 for the correction", "known_error": "Seven anion vacancies' levels were 0.5 eV from measured ones on average."}, "notes": ["The remaining notes are on the crystal's structure and ground state.", "Without spin–orbit coupling, the gap in r²SCAN+rVV10 of a compound of Pb, Bi or Po can be far wider than the real one, as it is in PbTe and Bi₂Te₃.", "With spin–orbit coupling a gap in r²SCAN+rVV10 is usually too narrow, so it needn't be nearer the real one than the gap without."], "caution": "Some of these results are doubtful; see the notes after them.", "values": {"host_band_gap_eV": 0.53}, "structure": {"cell": {"a": 4.42, "c": 24.235}, "sites": [["Pb", "3a", 0, 0, 0], ["Sn", "3a", 0, 0, 0.172], ["Te", "3a", 0, 0, 0.5937], ["Te", "3a", 0, 0, 0.7713]], "relaxed_in": "r²SCAN+rVV10", "starting_structure": "a calculated one from the Alexandria database"}, "ground_state": {"method": "r²SCAN+rVV10", "program": "our DFT code", "energy_above_hull_meV_per_atom": 58, "magnetic_order": "none"}, "notes_on_the_results": {"notes": ["Charges from +2 to 0 were calculated, in a supercell of 48 atoms whose images lie 12.2 Å apart. There, at one mean-value k-point, away from Γ, VASP relaxed eight defect structures with PBEsol, and then, with r²SCAN+rVV10, the best at each charge that the defect held. A relaxation stops, often at its first step in the second functional, once it is predicted to gain under 4 meV more in the first or 8 meV in the second, and that gain is counted. One that runs out of steps may have up to 50 meV left. The size correction (after Kumagai and Oba) uses a static permittivity of 37 to 45 by axis. Of two sites it is on the one that is lowest at a charge of +2, by 0.04 eV in PBEsol. Its other charges were started only there, and on another site its levels may differ.", "VASP then ran HSE06 on two of the defect's structures and on the perfect cell, with the atoms held. Those are the states that were stable in r²SCAN or might become so, and the hybrid hasn't tested any other charge. The valence-band top is the perfect cell's highest level, moved by r²SCAN's step from its k-point to the true top, and the gap of 0.5 eV is HSE06's by our DFT code. Spin–orbit coupling is left out, and may narrow that gap by up to about 1 eV.", "As the Fermi level rises through the gap, the defect's charge seems to go from +2 to 0. (+2/0) isn't settled: at a charge of +1, not every starting structure settled in the search for a distortion that traps its electron. Whatever that state's energy, the charges +2 and 0 cross 0.41 eV above the valence-band top and 0.11 eV below the conduction-band bottom. The charge of 0 may not be stable at all, since the state at a charge of +1 may lie lower. No negative state was found to be stable in the gap.", "Counting from the valence-band top, the study from r²SCAN+rVV10's energies, in the same gap, has (+2/0) unsettled at 0.32 eV.", "At a charge of +2, its 3 nearest Sn (at first 3.03 Å away) move about 0.1 Å outwards, and its 3 nearest Pb (at first 3.60 Å away) move about 0.05 Å outwards. At a charge of 0, its 3 nearest Sn (at first 3.03 Å away) move about 0.15 Å outwards, and its 3 nearest Pb (at first 3.60 Å away) move about 0.1 Å outwards.", "No run was made at a negative charge, since the search stops where PBEsol shows no level of the defect's own for more electrons, so such a state isn't ruled out. Not every starting structure settled in the search for a distortion that traps an electron at a charge of +2, so a lower state at a charge of +1 may have been missed.", "The study in r²SCAN has these doubts, which the hybrid hasn't tested. A separate search, for the crystal's doping limits, found this defect lower, with a formation energy at the valence-band top of 2.10 eV at a charge of −2, though perhaps on another site. So a stable charge or a level may be missing or wrong here.", "The remaining notes are on the crystal's structure and ground state.", "Another structure of this formula, one from the Materials Project in space group R-3m, lies 53 meV per atom below the crystal."]}, "run_times": {"this_property": ["Our DFT code, r²SCAN single point, 2 runs (4 atoms): 5 s (75 k-points) and 8 s (338 k-points) on 4 vCPUs (AMD EPYC).", "Our DFT code, r²SCAN single point with band energies, 5 runs (4 atoms, 196 k-points): from 5 s (bands at 4 k-points) to 13 s (bands at 99 k-points) on 4 vCPUs (AMD EPYC), summing to 41 s.", "Our DFT code, HSE06 single point with band energies (4 atoms, 108 k-points, bands at 9 k-points): 86 s on 16 vCPUs (AMD EPYC).", "Our DFT code, r²SCAN DFPT Γ-point phonons, permittivity and Born charges with their ground state (4 atoms, 196 k-points, 784-point k-mesh for the density and further k-points of its own for the field's response): 44 s on 16 vCPUs (AMD EPYC).", "pydefect, finite-size charge corrections, 7 runs: 2 to 3 s each on 4 vCPUs (AMD EPYC), summing to 16 s.", "Its runs, timed or not, include those on the perfect crystal, and the semilocal search for the defect's structures."]}}